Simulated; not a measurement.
{"formula": "Ni2Pt6Al", "space_group": "C2/m", "property": "magnetic ground state among collinear orders", "method": {"name": "r²SCAN", "program": "dft", "known_error": "On metals of V to Ni other than oxides and halides in our tests, it told rightly whether a magnet has a net moment or is an antiferromagnet in 82 of 96, made strong magnets' net moments 14% too large on average, and gave moments to 13 of 22 that have no magnetic order. Its competing phases and elements may have used any of our builds. Put on one zero, their energies agreed within 0.13 meV per atom in nine of ten, but about one magnetic run in fifty ended in another state."}, "notes": ["The moments are spins alone, and a site's is that within a sphere whose radius is about 0.4 of its atom's shortest bond.", "A label such as Pt1 counts that element's sites, in the structure's order.", "The values with spin–orbit coupling rest on a further run, with no atom moved and the spins started along c. All the others leave it out.", "Moments that are too large can reverse the polarisation's sign, as they do in iron.", "In our tests r²SCAN made most magnetic metals' net moments too large, a few by over half. A weak moment can be several times too large, and even a large one may not be real."], "caution": "Some of these results are doubtful; see the notes after them.", "values": {"magnetic_order": "ferromagnetic", "kind_of_order_is_decided_in_this_method": true, "net_moment_μB_per_formula_unit": 2.61, "magnetisation_T": 0.24, "site_moments_μB": {"Ni": 0.99, "Pt1": 0.17, "Pt2": 0.13, "Pt3": 0.11}, "spin_polarisation_at_fermi_level_percent": -26, "with_spin_orbit": {"sizes_of_spin_moments_μB": {"Ni": 0.96, "Pt": 0.14}, "net_spin_moment_μB_per_formula_unit": 2.55}, "without_it_on_the_same_k_points": {"sizes_of_spin_moments_μB": {"Ni": 0.99, "Pt": 0.14}, "net_spin_moment_μB_per_formula_unit": 2.65}, "list_of_orders": [{"order": "parallel spins", "energy_meV_per_magnetic_atom": 0}, {"order": "spins opposed in none of the Ni–Ni pairs at 3.89 Å, all at 4.08 Å, none at 4.63 Å and 1/3 at 4.65 Å", "energy_meV_per_magnetic_atom": 7.2}, {"order": "spins opposed in none of the Ni–Ni pairs at 3.89 Å, none at 4.08 Å, none at 4.63 Å and all at 4.65 Å", "energy_meV_per_magnetic_atom": 8.6}, {"order": "spins opposed in none of the Ni–Ni pairs at 3.89 Å, none at 4.08 Å, all at 4.63 Å and none at 4.65 Å", "energy_meV_per_magnetic_atom": 11.6}, {"order": "spins opposed in all of the Ni–Ni pairs at 3.89 Å, all at 4.08 Å, half at 4.63 Å and half at 4.65 Å", "energy_meV_per_magnetic_atom": 15.6}]}, "structure": {"cell": {"a": 8.441, "b": 3.891, "c": 8.059, "beta": 105.44}, "sites": [["Ni", "4i", 0.3252, 0, 0.7702], ["Pt", "4i", 0.0052, 0, 0.3158], ["Pt", "4i", 0.3361, 0, 0.4461], ["Pt", "4i", 0.3389, 0, 0.0999], ["Al", "2a", 0, 0, 0]], "relaxed_in": "r²SCAN", "starting_structure": "a calculated one from the Alexandria database"}, "ground_state": {"method": "r²SCAN", "program": "dft", "energy_above_hull_meV_per_atom": 30}, "notes_on_the_results": {"notes": ["By their coarse meshes of k-points, the list's energies can be several meV off.", "The polarisation is averaged over about 0.1 eV, and is negative since it favours the minority spin.", "Another structure of this formula, one from Alexandria in space group P4_2/mnm, lies 19 meV per atom below the crystal.", "This is the lowest state found from 14 collinear starts. The list's distances and energies, per Ni, are from rougher runs with fewer k-points, on the structure relaxed from parallel spins. With the two compared states relaxed and with the full k-points, the best other state lies 6.7 meV per Ni higher. The list leaves out further states, from +19.0 up."]}}